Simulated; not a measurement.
{"formula": "Al2SiTe", "space_group": "I-42d", "property": "phonon spectrum", "method": {"name": "harmonic phonons by finite displacements in r²SCAN+rVV10", "program": "The DFT code for the forces and phonopy 4.13 for the interpolation, with our own scripts for the force constants and sums", "known_error": "In our tests of r²SCAN on insulators without moments, the highest optical frequency at Γ, without any longitudinal shift, was typically 1.3% from the measured one (91 crystals) and the entropy at 298 K 1.2% (62), with nine in ten within about 6 and 4%, but one soft polar mode was 30% too low."}, "notes": ["The force constants are from frozen waves at 4 distinct wavevectors, on a superlattice that is at least 11 Å across.", "The LO–TO splitting is from Born charges and ε∞ found by perturbation theory with r²SCAN.", "The optical frequencies at Γ are without the shift of the longitudinal modes.", "The sums over the modes are given whether or not the crystal survives to each temperature, and leave out anharmonicity and thermal expansion.", "An instability between the calculated wavevectors could be missed, as could a weak one to a uniform strain.", "The Debye temperature is that of a Debye spectrum with the same mean frequency, and can lie far from the usual one, which rests on the sound waves.", "The dispersion's lines are in the reciprocal axes of the conventional cell, and run from Γ up to the wave that doubles the primitive cell. A point with * is interpolated, which is least sure for the lowest branches, and can make a real mode imaginary. At ζ = 0 the longitudinal modes have their shift for that direction.", "Wavevectors q are in the reciprocal axes of the conventional cell.", "The values leave out spin–orbit coupling.", "The remaining notes are on the crystal's structure and ground state.", "The gap in r²SCAN+rVV10 is typically 20 to 30% too narrow, by our tests.", "With spin–orbit coupling a gap in r²SCAN+rVV10 is usually too narrow, so it needn't be nearer the real one than the gap without."], "values": {"has_imaginary_modes": false, "highest_frequency_cm-1": 489, "optical_frequencies_at_gamma_cm-1": [79, 79, 106, 134, 135, 135, 187, 187, 211, 226, 226, 239, 288, 296, 372, 372, 379, 394, 450, 450, 473], "highest_longitudinal_frequency_at_gamma_cm-1": 489, "frequencies_at_zone_boundary_cm-1": {"q = (1/2, 1/2, 0)": [61, 61, 63, 63, 79, 79, 123, 123, 174, 174, 210, 210, 238, 238, 269, 269, 320, 320, 385, 385, 430, 430, 463, 463], "q = (0, 0, 1)": [65, 65, 71, 71, 80, 80, 110, 110, 159, 159, 204, 204, 222, 222, 268, 268, 348, 348, 374, 374, 440, 440, 466, 466], "q = (1/2, 0, 1/2)": [70, 75, 83, 91, 91, 95, 134, 135, 146, 179, 185, 201, 230, 233, 243, 255, 311, 330, 379, 389, 428, 446, 447, 463]}, "dispersion_cm-1": {"(ζ, 0, 0)": {"ζ = 0": [0, 0, 0, 79, 79, 106, 134, 135, 135, 187, 190, 211, 226, 235, 239, 288, 296, 372, 379, 382, 394, 450, 462, 473], "ζ = 1/4*": [40, 49, 64, 85, 88, 99, 121, 133, 143, 187, 191, 204, 225, 236, 236, 279, 302, 348, 379, 394, 399, 449, 459, 469], "ζ = 1/2*": [68, 73, 81, 89, 96, 100, 124, 135, 147, 183, 188, 194, 228, 235, 246, 257, 312, 327, 377, 404, 413, 446, 452, 462], "ζ = 3/4*": [69, 77, 78, 82, 83, 89, 116, 120, 158, 169, 195, 198, 222, 229, 261, 263, 328, 337, 375, 393, 433, 442, 458, 461], "ζ = 1": [65, 65, 71, 71, 80, 80, 110, 110, 159, 159, 204, 204, 222, 222, 268, 268, 348, 348, 374, 374, 440, 440, 466, 466]}, "(ζ, ζ, 0)": {"ζ = 0": [0, 0, 0, 79, 79, 106, 134, 135, 135, 187, 190, 211, 226, 235, 239, 288, 296, 372, 379, 382, 394, 450, 462, 473], "ζ = 1/8*": [26, 32, 52, 79, 88, 101, 122, 135, 141, 187, 192, 208, 228, 233, 238, 284, 299, 357, 382, 388, 396, 450, 460, 471], "ζ = 1/4*": [48, 63, 74, 84, 84, 96, 114, 136, 141, 184, 199, 204, 232, 233, 242, 278, 307, 336, 383, 392, 403, 453, 453, 467], "ζ = 3/8*": [63, 65, 71, 74, 77, 84, 113, 133, 157, 181, 206, 208, 235, 237, 255, 276, 315, 324, 383, 390, 416, 443, 458, 465], "ζ = 1/2": [61, 61, 63, 63, 79, 79, 123, 123, 174, 174, 210, 210, 238, 238, 269, 269, 320, 320, 385, 385, 430, 430, 463, 463]}, "(0, 0, ζ)": {"ζ = 0": [0, 0, 0, 79, 79, 106, 135, 135, 135, 187, 187, 211, 226, 226, 252, 288, 296, 372, 372, 379, 394, 450, 450, 489], "ζ = 1/4*": [20, 20, 37, 79, 79, 103, 130, 131, 131, 190, 190, 208, 226, 226, 250, 291, 306, 364, 372, 372, 411, 449, 449, 488], "ζ = 1/2*": [39, 39, 67, 78, 78, 96, 122, 122, 123, 196, 196, 197, 225, 225, 250, 292, 325, 350, 373, 373, 432, 446, 446, 484], "ζ = 3/4*": [56, 56, 75, 75, 77, 86, 114, 114, 134, 181, 202, 202, 223, 223, 257, 282, 340, 348, 373, 373, 442, 442, 451, 477], "ζ = 1": [65, 65, 71, 71, 80, 80, 110, 110, 159, 159, 204, 204, 222, 222, 268, 268, 348, 348, 374, 374, 440, 440, 466, 466]}}, "density_of_states": {"bin_width_cm-1": 25, "percent_of_modes": [0, 1, 9, 14, 5, 6, 2, 9, 4, 10, 5, 1, 5, 3, 0, 8, 2, 7, 8, 0]}, "mean_frequency_cm-1": 234, "mean_frequency_by_element_cm-1": {"Al": 264, "Si": 300, "Te": 108}, "debye_temperature_of_the_mean_frequency_K": 449, "widest_gap_cm-1": 11, "branch_groups": [{"branches": 12, "range_cm-1": [0, 211], "kinetic_energy_percent": {"Te": 46, "Al": 34, "Si": 21}}, {"branches": 12, "range_cm-1": [222, 489], "kinetic_energy_percent": {"Al": 66, "Si": 29}}], "zero_point_energy_meV_per_atom": 43.6, "vibrational_free_energy_meV_per_atom": {"50 K": 43, "100 K": 40, "200 K": 24, "298 K": -1, "600 K": -118, "1000 K": -331}, "vibrational_entropy_J_per_K_mol_atoms": {"50 K": 3.1, "100 K": 9.3, "200 K": 20.3, "298 K": 28.5, "600 K": 44.7, "1000 K": 57.2}, "isochoric_heat_capacity_J_per_K_mol_atoms": {"50 K": 5.9, "100 K": 12.2, "200 K": 19.2, "298 K": 21.9, "600 K": 24.1, "1000 K": 24.6}, "isochoric_specific_heat_at_298_K_J_per_g_K": 0.418, "mean_on_site_force_constant_N_per_m": {"Al": 133, "Si": 182, "Te": 114}, "rms_displacement_along_one_axis_at_298_K_Å": {"Al": 0.106, "Si": 0.099, "Te": 0.096}, "rms_displacement_along_one_axis_at_0_K_Å": {"Al": 0.056, "Si": 0.053, "Te": 0.039}, "rms_displacement_by_axis_at_298_K_Å": {"Al": {"c": 0.105, "perpendicular to c": 0.106}, "Si": {"c": 0.096, "perpendicular to c": 0.101}, "Te": {"c": 0.096, "perpendicular to c": 0.095}}}, "structure": {"cell": {"a": 5.941, "c": 11.883}, "sites": [["Al", "8d", 0.2047, 0.25, 0.125], ["Si", "4a", 0, 0, 0], ["Te", "4b", 0, 0, 0.5]], "relaxed_in": "r²SCAN+rVV10", "starting_structure": "a calculated one from the Alexandria database"}, "ground_state": {"method": "r²SCAN+rVV10", "program": "dft", "energy_above_hull_meV_per_atom": 41, "magnetic_order": "none"}, "notes_on_the_results": {"notes": ["The zone's boundary is listed only where a wave doubles the cell. The softest mode there has 70% of its kinetic energy on Te and 22% on Al, and moves the atoms mostly perpendicular to c. Te moves furthest."]}, "run_times": {"this_property": ["r²SCAN+rVV10 single point (8 atoms, 128 k-points): 14 s on 4 vCPUs (AMD EPYC).", "r²SCAN+rVV10 single point, 30 runs: from 8 s (8 atoms, 128 k-points) to 22 s (16 atoms, 64 k-points) on 16 vCPUs (AMD EPYC), summing to 6.9 min.", "r²SCAN DFPT permittivity and Born charges with their ground state (8 atoms, 147 k-points, 8×8×8 k-mesh for the density and further k-points of its own for the field's response): 3.1 min on 4 vCPUs (AMD EPYC 7R32).", "phonopy, phonon spectrum and thermal properties from given force constants (8 atoms): 2 s on 4 vCPUs (AMD EPYC).", "phonopy, phonon density of states from given force constants (8 atoms): 2 s on 4 vCPUs (AMD EPYC).", "phonopy, phonon dispersion from given force constants (8 atoms): 2 s on 4 vCPUs (AMD EPYC).", "Together these used 2.1 vCPU-hours."]}}